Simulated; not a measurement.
{"formula": "Ga4SnS7", "space_group": "Pc", "property": "point defect", "of": {"defect": "Mg on Ga's site", "site": ["Ga", "2a", 0.5044, 0.0726, 0.0022]}, "method": {"name": "r²SCAN supercell at one k-point, searched from several starting structures in PBEsol, corrected for its size, and set against HSE06's band edges", "program": "VASP 6.6.1, with our DFT code for the band edges and the permittivity, and pydefect 0.10.1 for the correction", "known_error": "Twenty-four acceptors' levels were 0.26 eV from measured ones on average, and mostly too deep, and localised holes were up to 0.8 eV too deep; formation energies were 0.5 eV off for Schottky and Frenkel pairs, nearly all in halides, and a like calculation of neutral oxygen vacancies was 0.8 eV off."}, "notes": ["The remaining notes are on the crystal's structure and ground state.", "The gap in r²SCAN is typically 20 to 30% too narrow, by our tests."], "caution": "Some of these results are doubtful; see the notes after them.", "structure": {"cell": {"a": 7.31, "b": 6.42, "c": 12.515, "beta": 106.36}, "sites": [["Ga", "2a", 0, 0.0605, 0], ["Ga", "2a", 0.2491, 0.4251, 0.508], ["Ga", "2a", 0.3703, 0.2469, 0.2424], ["Ga", "2a", 0.5044, 0.0726, 0.0022], ["Sn", "2a", 0.8489, 0.3677, 0.1984], ["S", "2a", 0.0916, 0.0642, 0.1915], ["S", "2a", 0.2163, 0.2435, 0.9294], ["S", "2a", 0.3629, 0.4198, 0.6924], ["S", "2a", 0.4771, 0.2628, 0.4367], ["S", "2a", 0.6029, 0.0608, 0.1935], ["S", "2a", 0.7325, 0.2586, 0.9565], ["S", "2a", 0.9626, 0.2702, 0.4358]], "relaxed_in": "r²SCAN", "starting_structure": "a measured one from the Crystallography Open Database"}, "values": {"host_band_gap_eV": 3.24, "stable_charges": [1, 0, -1], "transition_levels": [{"charges": "+1/0", "above_valence_band_eV": null, "below_conduction_band_eV": null}, {"charges": "0/-1", "above_valence_band_eV": 0.81, "below_conduction_band_eV": 2.44, "kind": "hole localised at the defect"}], "formation_energy_with_fermi_level_at_valence_band_top_eV": {"+1": 0.88, "0": 1.22, "-1": 2.03}, "formation_energy_with_fermi_level_in_mid_gap_eV": 0.41, "growth_for_these_energies": {"favours_the_defect": "most", "chemical_potentials_from_elements_at_0_K_eV": {"Mg": -2.96, "Ga": -1.38}, "in_equilibrium_with": ["solid Ga₂Sn₂S₅ from the Materials Project", "solid SnS₂ from the Materials Project", "solid MgGa₂S₄ from the Materials Project"]}, "unpaired_electrons": {"+1": 0, "0": 1, "-1": 0}}, "ground_state": {"method": "r²SCAN", "program": "our DFT code", "energy_above_hull_meV_per_atom": 0, "magnetic_order": "none"}, "notes_on_the_results": {"notes": ["Charges from +1 to −1 were calculated, in a supercell of 48 atoms whose images lie 9.7 Å apart. There, at one mean-value k-point, away from Γ, VASP relaxed twelve defect structures with PBEsol, and then, with r²SCAN, the best at each charge that the defect held. A relaxation stops, often at its first step in the second functional, once it is predicted to gain under 4 meV more in the first or 8 meV in the second, and that gain is counted. One that runs out of steps may have up to 50 meV left. The size correction (after Kumagai and Oba) uses a static permittivity of 8 to 21 by axis. Of three sites it is on the one that is lowest at a charge of −1, by 0.04 and 0.12 eV in PBEsol. Its other charges were started only there, and on another site its levels may differ. Of the four sites that Ga has, only three were calculated.", "Aligned by the mean electrostatic potential, HSE06's valence-band top lies 0.30 eV below r²SCAN's, and its conduction-band bottom 0.25 eV above r²SCAN's, whose gap is 2.69 eV with the supercell's settings. These values leave out spin–orbit coupling, which hardly changes the ground state's gap. Unless it is said below, a deep level stays put while those edges move, so its depth changes by that edge's shift.", "The level (+1/0) isn't settled, since if the localised hole comes out too deep, it comes out too near the valence band. The crossing (+1/−1) doesn't depend on that, and lies 0.58 eV above the valence-band top. At the level (0/−1) the hole is localised on and around one Sn (one with 4 S neighbours). Its energy is taken from the orbital that it empties, in the distorted cell with that orbital filled, since r²SCAN would spread it out, and moves with the valence-band top from r²SCAN to HSE06. In our tests holes that spread this far over their neighbours came out 0.2 to 0.3 eV too deep in a cell of the usual size.", "At a charge of −1, it has 4 S at 2.38 to 2.44 Å, where Ga had 4 S at 2.25 to 2.32 Å. At a charge of +1, it has 4 S at 2.38 to 2.53 Å, where Ga had 4 S at 2.25 to 2.32 Å, and one S atom has moved 1.0 Å towards the defect's site. At a charge of 0 the defect has the localised hole. 42% of its orbital is on one Sn, with 43% in all on four S nearby. The Sn's 4 bonds to S, of 2.61 to 3.04 Å, shorten by between 0.12 and 0.26 Å. The Sn moves 0.41 Å relative to those neighbours.", "The following capture's numbers are only for information, and aren't settled, since the carrier is loosely trapped, and in GaN such a one's emission came out 0.8 eV too low. At a charge of 0 the defect can capture an electron from the conduction-band bottom, which frees 2.44 eV. The atoms then move, by 6.5 amu^½ Å in mass-weighted distance, and give 0.74 eV to phonons, so the emission peaks at 1.70 eV. Of that relaxation, 0.15 eV is the correction for the cell's size, mostly for the ions' polarisation beyond it. The motion and its forces are only those within the cell. By the forces that set off that motion, the phonons' mean energy is 26 meV, and so the Huang–Rhys factor is 29. That makes the band 0.33 eV wide at half its height in the cold, and 0.48 eV at 300 K. The two states' parabolas cross 0.97 eV up, which is the classical barrier to capture without light. Any error in HSE06's gap passes into these energies.", "By this method a hole also traps itself in the perfect crystal, by perhaps 0.30 eV, so no more than the rest of its depth binds it to the defect.", "These numbers aren't settled, and are only for information. Counted from the valence-band top, the runs put the level (+1/0) at 0.34 eV.", "With the Fermi level less than 1.21 eV below the conduction-band bottom its energy is below zero, so it would form until it had pushed the Fermi level back.", "The charge 0 is stable by only 0.23 eV, which is within this method's error, so it may not be stable at all. This Mg has no valence electron left to give once the defect's charge is −1, so at +1 the further holes are on the host's atoms. Only the nearest neighbours are listed, so longer bonds may be left out. HSE06 often makes so wide a gap too narrow, by a few tenths of an eV or, in the widest, by over 2 eV, so levels may lie further from one edge or both than is given, and one just inside the true gap may be missed. The edges' error also passes into the formation energies of charged states, and of those with a shallow or localised carrier."]}, "run_times": {"this_property": ["Our DFT code, r²SCAN single point (24 atoms, 24 k-points): 23 s on 4 vCPUs (AMD EPYC).", "Our DFT code, HSE06 single point with band energies (24 atoms, 24 k-points, bands at 2 k-points): 3.1 min on 32 vCPUs (AMD EPYC).", "Our DFT code, r²SCAN single point with band energies (24 atoms, 36 k-points, bands at 4 k-points): 13 s on 16 vCPUs (AMD EPYC).", "Our DFT code, r²SCAN DFPT Γ-point phonons, permittivity and Born charges with their ground state (24 atoms, 36 k-points, further k-points of its own for the field's response): 2.8 min on 16 vCPUs (AMD EPYC).", "pydefect, finite-size charge corrections, 17 runs: 2 to 3 s each on 4 vCPUs, summing to 38 s.", "Its runs, timed or not, include those on the perfect crystal, and any on an element, but not those behind its hull of competing phases."]}}